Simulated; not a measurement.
{"fragment": "CH2C(C)CH2", "formula": "C4H4", "face": "ε-TaN(10-11)", "about": "Part of a network of reactions for the thermal atomic layer deposition of TaN on itself. The slab was cut from the crystal at rev-vdW-DF2's lattice (a = 5.210, c = 2.913 Å), and is 9.2 Å thick, with its lowest 58% of atoms held and N outermost. In rev-vdW-DF2 it had the lowest surface energy of 12 endings with the film's own formula, of 4 low-index faces that aren't polar, each in its smallest cell. In rev-vdW-DF2's tests of this slab with Cl, CO and an adatom, a finer k-mesh than the energies' moved an energy of adsorption by up to 0.02 eV (0.7%), a wider cell (where the site was the same) by 0.006 eV (0.3%), and more held layers by 0.03 eV (1.1%), where the percentages are of those energies' mean size. Vibrations are taken on a rigid slab, so by the reduced mass the stretch of a bond to one of its N, other than H's, can be a quarter or more too low. The film is taken to be this form of the crystal, though it may grow in another, or be amorphous.", "method": "Plane-wave PAW DFT. rev-vdW-DF2 made the structures and vibrations, from starts that learned potentials proposed, and r²SCAN+rVV10, optB88-vdW and RPBE are single points on those structures. optB88-vdW is close kin to rev-vdW-DF2, so their agreement shows little, and RPBE has no dispersion, so it binds large fragments too weakly. A star marks what is adsorbed. Each fragment is alone in its cell on a clean face, where a film that grows is crowded and rough. Energies are electronic, with no zero-point energy unless they say so. The slab is Ta48N48, with its lowest 56 atoms held, in a cell of 1.12 nm² by 25 Å, with a dipole correction. Its k-mesh is 2×2 shifted for structures and 3×3 shifted for energies, which are extrapolated from a Gaussian smearing of 0.2 eV. Each energy had a search for lower electronic states. rev-vdW-DF2's also tested for a magnet, and the other methods have spin only where it found one. Free molecules and solids were relaxed in rev-vdW-DF2 too, in cells and meshes of their own, and each method has one cutoff for them and the slab. Atoms count as bonded within 1.22 times the sum of their covalent radii plus 0.1 Å, and hollows of different stacking aren't told apart. Wavenumbers are with the slab held still, so by the reduced mass the stretch of a bond to one of its atoms is too low, by up to about half where that atom is much the lighter.", "search": "The learned potential PET-MAD relaxed 112 starts, which were made by docking it at random sites. It then tried 64 changes to the lowest. Another learned potential relaxed 144 more starts. DFT relaxed 5 of the proposed structures.", "known_errors": ["Against 9 binding energies of H, O and small molecules on Ru, Rh and Ir, derived from measurements, the mean absolute error was 0.33 eV (29% of the mean size) in rev-vdW-DF2, 0.49 (43%) in r²SCAN+rVV10, 0.33 (29%) in optB88-vdW and 0.29 (25%) in RPBE. In rev-vdW-DF2, all of them were too strong. RPBE's error is mostly that of NH₃ and two alkanes, which it binds too weakly or not at all. In rev-vdW-DF2, 7 differences between them of over 0.2 eV (0.61 on average) were 25% off, and 100% had the right sign. So rev-vdW-DF2 missed our pass mark (0.2 eV and 25%, with differences under 50% off and 85% right in sign). Trends between faces are barely tested. No measured case had a halogen, a precursor or a large ligand, or was on Mo or a compound.", "A random 75 early fragments were searched again, about three times as hard and from another seed. In rev-vdW-DF2 that found a state over 0.1 eV lower (3% of a mean formation energy) in 6 of them, by at most 0.8 eV. The larger ones among them had had about 50 to 65 starts on PET-MAD, where later ones have 112."], "first_starts_that_became_something_else_on_PET-MAD": {"cyclo[C(CH2)CCH2]*": 11, "cyclo[C(C)CH2CH2]*": 2}, "formation_energy_eV": {"reaction": "4 CH4(g) → CH2C(C)CH2* + 6 H2(g)", "rev-vdW-DF2": 3.24, "r²SCAN+rVV10": 3.59, "optB88-vdW": 3.14, "RPBE": 4.59, "range": "1.45 eV, 40% of their mean size (0.45 eV without RPBE)", "signs": "agree"}, "in_rev-vdW-DF2": {"bonded": "C to 3 Ta; C to 1 Ta (×3)", "bonds_to_the_slab_Å": {"C1–Ta(s)": [2.15, 2.33, 2.39], "C2–Ta(s)": [2.52], "C3–Ta(s)": [2.37], "C6–Ta(s)": [2.26]}, "own_bonds_Å": {"C1–C2": 1.45, "C2–C3": 1.42, "C3–H4": 1.09, "C3–H5": 1.09, "C2–C6": 1.49, "C6–H7": 1.1, "C6–H8": 1.1}, "bader_charge_e": -1.56, "bader_charges_e": {"C1": -1.04, "C2": -0.05, "C3": -0.24, "H4": 0.05, "H5": 0.02, "C6": -0.35, "H7": 0.04, "H8": 0.0}, "work_function_eV": {"clean": 4.28, "with_it": 4.35}, "d_band_centre_of_the_bonded_atoms_when_clean_eV": 0.9, "largest_move_of_a_slab_atom_Å": 0.29, "wavenumbers_cm-1": "154 188 208 273 340 406 533 566 641 652 711 807 884 950 1008 1043 1251 1274 1399 1430 2979 3031 3047 3126", "poses_and_their_eV_above_it_on_the_structures_mesh": [["C to 3 Ta; C to 1 Ta (×3)", 0.0], ["C to 3 Ta; C to 1 Ta", 0.17], ["C to 3 Ta; C to 2 Ta; C to 1 Ta (×2)", 0.17], ["C to 3 Ta; C to 1 Ta (×2); C to 1 N", 0.41], ["C to 1 N and 2 Ta; C to 1 Ta (×3)", 0.6]], "structure_Å": "C1 0.00 0.00 0.56; C2 -0.55 -1.02 1.43; C3 -1.91 -0.74 1.75; H4 -2.19 0.29 1.94; H5 -2.51 -1.51 2.25; C6 -0.08 -2.41 1.67; H7 0.92 -2.45 2.10; H8 -0.79 -2.95 2.31; Ta(s) 1.47 -0.60 -1.23; Ta(s) -1.95 -0.53 -0.61; Ta(s) 0.15 1.89 -0.47; Ta(s) 0.22 -3.17 -0.44"}, "run_times": ["a search for a fragment's poses with the learned potential PET-MAD (104 atoms): 403 s on 16 vCPUs (AMD EPYC).", "relaxations with a learned potential, and not DFT (104 atoms): 21 s on one shared H100.", "rev-vdW-DF2 relaxation of a slab, 6 runs (96 to 104 atoms): 72 to 310 s each on 16 vCPUs (AMD EPYC, Intel Xeon).", "rev-vdW-DF2 single point on a slab, with a search for lower electronic states, 3 runs (96 to 104 atoms): 51 to 1,028 s each on 16 vCPUs (AMD EPYC, Intel Xeon).", "r²SCAN+rVV10 single point on a slab, with a search for lower electronic states, 2 runs (96 to 104 atoms): 334 to 514 s each on 16 vCPUs (AMD EPYC, Intel Xeon).", "optB88-vdW single point on a slab, with a search for lower electronic states, 2 runs (96 to 104 atoms): 78 to 152 s each on 16 vCPUs (AMD EPYC).", "RPBE single point on a slab, with a search for lower electronic states, 2 runs (96 to 104 atoms): 86 to 153 s each on 16 vCPUs (AMD EPYC, Intel Xeon).", "rev-vdW-DF2 force constants of an adsorbate by finite differences in the DFT code, 2 runs (104 atoms): 1,076 to 1,127 s each on 16 vCPUs (Intel Xeon)."]}